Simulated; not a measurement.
{"formula": "BaLaMnSnO6", "space_group": "Cm", "property": "band gap and magnetic moments under pressure", "method": {"name": "r²SCAN+U (U = 1.7 eV on Mn), from cells of slightly less and more volume with the shape and atoms relaxed, at 0 K", "program": "dft", "known_error": "In our tests of r²SCAN on nine mostly stiff crystals without moments, the gap's dE/d ln V was on average 1.0 eV from the measured one and its dE/dP 7 meV per GPa, though a soft crystal's error per GPa can be many times that, and those tests say nothing of a magnet's slopes."}, "notes": ["The slopes leave out spin–orbit coupling, which can change them.", "The remaining notes are on the crystal's structure and ground state.", "In our tests on oxides, the gap in r²SCAN with a U missed measured ones by 0.5 eV on average, and was about as often too wide as too narrow.", "r²SCAN+U can choose the wrong magnetic order, or give one to a crystal that really has none."], "caution": "Some of these results are doubtful; see the notes after them.", "values": {"gap_slope_with_pressure_meV_per_GPa": -39.2, "gap_slope_with_log_volume_eV": 5.44, "least_direct_gap_slope_with_log_volume_eV": 5.07, "log_moment_slope_with_log_volume": 0.23, "hydrostatic_bulk_modulus_GPa": 139}, "structure": {"cell": {"a": 10.02, "b": 5.616, "c": 5.641, "beta": 122.98}, "sites": [["Ba", "2a", 0, 0, 0], ["La", "2a", 0.495, 0, 0.4756], ["Mn", "2a", 0.7513, 0, 0.2525], ["Sn", "2a", 0.2482, 0, 0.7442], ["O", "2a", 0.0096, 0, 0.5492], ["O", "2a", 0.4839, 0, 0.89], ["O", "4b", 0.2105, 0.2702, 0.4616], ["O", "4b", 0.2858, 0.244, 0.0557]], "relaxed_in": "r²SCAN+U (U = 1.7 eV on Mn)", "starting_structure": "a calculated one from the Alexandria database"}, "ground_state": {"method": "r²SCAN+U", "program": "dft", "energy_above_hull_meV_per_atom": 61, "band_gap_eV": 0.87, "band_gap_with_spin_orbit_eV": 0.87, "magnetic_order": "ferromagnetic"}, "notes_on_the_results": {"notes": ["With 2% less and more volume (steps of 0.02 in ln V), and the shape and atoms relaxed, in the same magnetic order, the pressure changes by +2.95 and −2.60 GPa, which is a bulk modulus of 139 GPa. Each 1% of volume changes a by 0.39%, b by 0.25% and c by 0.21%, and the angles too.", "The r²SCAN+U gap changes by −108 meV when squeezed and by +109 meV when stretched, so dE/d ln V is 5.44 eV and dE/dP is −39.2 meV per GPa.", "The least direct gap changes by −102 meV when squeezed and by +101 meV when stretched, so its dE/d ln V is 5.07 eV and its dE/dP is −36.6 meV per GPa.", "The integral of the spin density's size, which is 0.43 μB per atom, changes by −0.45% when squeezed and by +0.48% when stretched, so d ln m/d ln V is 0.23. The net moment doesn't change.", "Its elastic constants didn't settle whether the structure is mechanically stable, and these results are for it with its symmetry kept.", "The remaining notes are on the crystal's structure and ground state.", "The gap depends on the magnetic order: on the k-points of the final runs in r²SCAN+U, an order with opposed spins at +3.3 meV per Mn has a gap about 0.4 eV wider than the given order's."]}, "run_times": {"this_property": ["r²SCAN+U relaxation in a fixed cell, 7 runs (10 atoms, 300 k-points, spin-polarised): from 23 s (1 step) to 45 s (5 steps) on 16 vCPUs (AMD EPYC), summing to 4.2 min.", "r²SCAN+U single point with band energies, 3 runs (10 atoms, 300 k-points, spin-polarised): from 18 s (bands at 65 k-points) to 21 s (bands at 77 k-points) on 16 vCPUs (AMD EPYC), summing to 59 s.", "Together these used 83 vCPU-minutes."]}}